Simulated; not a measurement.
{"formula": "Ra2PBr", "space_group": "R-3m", "property": "spin–orbit splittings at the band edges", "method": {"name": "r²SCAN with spin–orbit coupling", "program": "dft", "known_error": "In our tests on 11 semiconductors with no atom heavier than tellurium, r²SCAN's split-off energies were typically 5% under the measured ones (in Carrier and Wei, arXiv:cond-mat/0403409), while its gaps are usually too narrow, and its spin splittings have had only one test against measurement (Sakano et al., arXiv:1205.3005)."}, "notes": ["The bands, and so the gap, were made self-consistent with spin–orbit coupling, with no atom moved.", "The crystal has an inversion, which with time reversal keeps every level twofold, so no band's spins are split.", "Coordinates of k are in the reciprocal axes of the conventional cell.", "The remaining notes are on the crystal's structure and ground state.", "Nearly all the compounds of Ra from which the hull is built are copies of like elements' compounds, so a missing competing phase is likelier than usual.", "The gap in r²SCAN+rVV10 is typically 20 to 30% too narrow, by our tests.", "With spin–orbit coupling a gap in r²SCAN+rVV10 is usually too narrow, so it needn't be nearer the real one than the gap without."], "structure": {"cell": {"a": 4.816, "c": 24.081}, "sites": [["Ra", "6c", 0, 0, 0.2615], ["P", "3a", 0, 0, 0], ["Br", "3b", 0, 0, 0.5]], "relaxed_in": "r²SCAN+rVV10", "starting_structure": "a guess, made by putting other elements into another crystal's structure, with its cell estimated from like compounds, by learned potentials and a fit to DFT's volumes"}, "values": {"r²SCAN_gap_without_the_coupling_eV": 1.49, "r²SCAN_gap_with_the_coupling_eV": 1.37, "valence_top_at": "zone-boundary point k = (0, 0.5, 1)", "conduction_bottom_at": "zone-boundary point k = (0, 0.5, 1)", "valence_spin_splitting_meV": 0, "valence_spin_splitting_coefficient_α_eV_Å": 0, "conduction_spin_splitting_meV": 0, "conduction_spin_splitting_coefficient_α_eV_Å": 0}, "ground_state": {"method": "r²SCAN+rVV10", "program": "dft", "energy_above_hull_meV_per_atom": 0, "magnetic_order": "none"}, "notes_on_the_results": {"notes": ["Without the coupling, the valence edge at the zone-boundary point k = (0, 0.5, 1) has three levels within 727 meV. With it, the second pair of levels there lies 236 meV lower than the first, and the third 901 meV lower. The closest fit to one threefold level has a split-off energy of 396 meV. That doesn't count as a value, since levels so far apart may be unrelated, and fit by chance.", "Without the coupling, the conduction edge isn't a threefold level that lies clear of the other bands, so it gets no split-off energy."]}, "run_times": {"this_property": ["r²SCAN single point, 2 runs (4 atoms): 4 s (64 k-points) and 8 s (256 k-points) on 4 vCPUs (Intel Xeon).", "r²SCAN single point with band energies, 2 runs (4 atoms, 64 k-points): 6 s (bands at 48 k-points) and 6 s (bands at 6 k-points) on 4 vCPUs (Intel Xeon).", "r²SCAN+SOC single point with band energies (4 atoms, 64 k-points, with a search for the band edges over many further k-points): 26 s on 16 vCPUs (Intel Xeon).", "Together these used 8.5 vCPU-minutes."]}}